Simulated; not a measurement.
{"formula": "Ta4Nb3Sn", "space_group": "P4/mmm", "property": "electric field gradients and quadrupole couplings", "method": {"name": "r²SCAN", "program": "dft", "known_error": "In our tests on 74 crystals, 83 quadrupole couplings of various elements lay typically 10% from the measured ones, and within 25% four times in five, though small ones can be far off."}, "notes": ["The gradients are for atoms at rest. Vzz is the tensor's principal value of largest size. A coupling is the size of eQVzz/h, for the isotope's tabulated quadrupole moment Q (Stone, IAEA, INDC(NDS)-0833, 2021). A site's number counts its element's sites in the structure's order.", "Spin–orbit coupling is left out, which can move the gradients at and beside Ta and Sn. In our tests it moved some heavy elements' by next to nothing, and Bi's in Bi₂Se₃ by over half."], "caution": "Some of these results are doubtful; see the notes after them.", "structure": {"cell": {"a": 4.719, "c": 6.629}, "sites": [["Ta", "4i", 0, 0.5, 0.2356], ["Nb", "1a", 0, 0, 0], ["Nb", "1b", 0, 0, 0.5], ["Nb", "1c", 0.5, 0.5, 0], ["Sn", "1d", 0.5, 0.5, 0.5]], "relaxed_in": "r²SCAN", "starting_structure": "a calculated one from the Alexandria database"}, "values": {"sites": {"Ta": {"Vzz_1e21_V_per_m2": 9.67, "asymmetry": 0.42, "isotope": "181Ta", "quadrupole_coupling_size_MHz": 741, "highest_NQR_line_MHz": 156}, "Nb1": {"Vzz_1e21_V_per_m2": 4.34, "asymmetry": 0.0, "Vzz_axis": "along c", "isotope": "93Nb", "quadrupole_coupling_size_MHz": 33.6, "highest_NQR_line_MHz": 5.6}, "Nb2": {"Vzz_1e21_V_per_m2": -9.84, "asymmetry": 0.0, "Vzz_axis": "along c", "isotope": "93Nb", "quadrupole_coupling_size_MHz": 76.1, "highest_NQR_line_MHz": 12.7}, "Nb3": {"Vzz_1e21_V_per_m2": 14.7, "asymmetry": 0.0, "Vzz_axis": "along c", "isotope": "93Nb", "quadrupole_coupling_size_MHz": 114, "highest_NQR_line_MHz": 19.0}, "Sn": {"Vzz_1e21_V_per_m2": 1.89, "asymmetry": 0.0}}}, "ground_state": {"method": "r²SCAN", "program": "dft", "energy_above_hull_meV_per_atom": 106, "magnetic_order": "none"}, "notes_on_the_results": {"notes": ["By Löwdin's projections, Nb1's d orbitals hold 4.37 electrons, and dxy + dx²−y² − (dxz + dyz)/2 − dz² is −0.01, with z along the axis of Vzz; Nb2's d orbitals hold 4.39 electrons, and dxy + dx²−y² − (dxz + dyz)/2 − dz² is −0.13, with z along the axis of Vzz; Nb3's d orbitals hold 4.52 electrons, and dxy + dx²−y² − (dxz + dyz)/2 − dz² is +0.25, with z along the axis of Vzz. These counts move charge from anions to cations, so they compare only between sites with like neighbours, and to about 0.03 electron. A positive imbalance makes Vzz more positive, but uneven p orbitals, which aren't counted, often outweigh it.", "At Ta and Sn, a coarser mesh of k-points may change the gradient by up to a quarter, or by 0.04 × 10²¹ V/m² where it is small."]}, "run_times": {"this_property": ["r²SCAN single point with electric field gradients (8 atoms, 2,592 k-points): 12 s on 16 vCPUs (Intel Xeon).", "r²SCAN single point with electric field gradients (8 atoms, 1,280 k-points): 33 s on 4 vCPUs (Intel Xeon).", "r²SCAN single point (8 atoms, 576 k-points): 31 s on 4 vCPUs (Intel Xeon).", "Together these used 7.5 vCPU-minutes."]}}